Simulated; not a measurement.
{"material": "amorphous SiO₂/largely crystalline HfO₂ with an oxide layer of Be, at 3.6×10¹⁴ cations/cm²", "family": "thinner and thicker dipole layers between amorphous silica and largely crystalline hafnia", "design": {"dopant": "Be", "codopant": null, "share": 50, "cations": 4}, "added_cations_1e14_per_cm2": {"Be": 3.63}, "method": "Learned potentials made this structure. NEP89 quenched the two films, and PET-MAD relaxed them, and then, with every mass set to 25 u, melted the middle of the stack at 5000 K, held it at 3200 K for 4.5 ps, cooled it to 1400 K in 9 ps and then to 100 K, and relaxed it. r²SCAN at 500 eV (PAW, Γ point, dipole correction) then relaxed it for up to 12 steps, towards 0.12 eV/Å. Atoms tagged 0 stayed where the potentials put them, and those tagged 2 moved as one body. The undoped stacks' and crystalline oxides' values were calculated beforehand in the DFT code, with the same PAW files. A threshold shift is the vacuum step of a blank, which is the same stack with a layer of HfO₂, less this stack's. The blank's layer has as many cations as this one. What HSE06 adds to the blank is taken from a blank with eight. No cell was tested for whether bonds still join the silica to the hafnia.", "check_against_measurements": "At this dose the method failed its check. With La, Al and Y, mean shifts from the blank were 0.165 V off, where predicting no shift gives 0.166, though the three came out in the measured order. From the stack with no layer, which wasn't the check's zero, they were 0.05 V off. The measured values were interpolated or scaled from other doses, and the other elements and quantities are unchecked at this one. No measured shift was compared for Be.", "limits": "There is no silicon channel, gate metal or fixed charge, and the layer was put at the interface by hand. The potentials have no explicit long-range electrostatics. PET-MAD's energies favour large dipoles more than r²SCAN's do, so it probably exaggerates differences between layers. The slab's free faces can set its gap. The melt's height is fixed by an assumed volume for each oxide, which the added thickness mostly repeats.", "note": "This is one small glass. Its step scatters from glass to glass by 0.6 to 1.2 V, depending on the layer, so only the mean of many is a prediction. A state's shares are as the DFT code divides it among the atoms, and another division would give other shares.", "zero_of_the_shifts": "The blank only adds HfO₂ to HfO₂, which should shift nothing, yet its vacuum step lies 0.21 ± 0.05 V from that of the stack with no layer, for an unknown cause. So the zero of these shifts is unsure by about that much, and those from the blank were mostly more negative than the measured ones.", "threshold_shift_of_all_cells_V": {"mean": 0.007, "standard_error": 0.064, "cells": 128, "mean_from_the_stack_with_no_layer": 0.22}, "r2SCAN": {"vacuum_step_hafnia_less_silica_eV": -1.181, "slab_gap_eV": 4.008, "highest_filled_state_shares": {"Si": 0.0, "O": 0.96, "Hf": 0.04, "Be": 0.0}, "lowest_empty_state_shares": {"Si": 0.0, "O": 0.38, "Hf": 0.62, "Be": 0.0}, "threshold_shift_V": -0.35, "largest_force_left_eV_per_angstrom": 0.055, "dopants": {"Be": {"effective_coordination_number": 3.21, "oxygen_bond_angstrom": 1.577, "share_of_its_oxygens_on_Si": 0.46, "share_of_its_oxygens_on_Hf": 0.77}}, "Si_O_Si_bridges": 43, "oxygens_on_one_Si": 10, "O_O_bonds": 0}, "structure_from_the_learned_potentials": {"cell_angstrom": [10.5, 10.5, 27.0], "elements": "Si O O Si O O O O O O O O O O Si O O O O Si O Si O Si O O O Si O O Si O Si Si O O O O O Si O O Si Si Si Si Si O O O O O O Si Si O O O Si Si Si Si O O O O O O Si Si O O O O Hf O O Hf Hf O O Hf O O O O O Hf Hf O O Hf Hf O O Hf O O O O O Hf O O O Hf Hf Hf O O Hf O O O Hf O O O O O O O O Hf O Hf Hf Hf Hf O O O O O O O O Hf Hf Hf Hf O O O O O Be Be Be O Be O", "tags": "10011111001101001000000010101101100110010001010000011001001111001111100122122122222111111222112121112121222112121222112211221121211122121222111111111111", "positions_angstrom": [[5.87, 5.621, 9.979], [6.033, 1.217, 6.454], [3.886, 8.082, 8.77], [3.945, 4.604, 12.221], [1.104, 1.179, 12.12], [2.974, 5.816, 11.677], [9.89, 0.434, 10.206], [7.326, 4.956, 10.069], [4.447, 2.524, 8.18], [1.002, 2.716, 5.417], [3.968, 10.298, 13.043], [7.291, 2.476, 11.134], [8.086, 0.843, 8.14], [1.756, 7.712, 10.05], [3.244, 1.565, 8.71], [6.092, 9.52, 7.986], [0.931, 3.656, 11.326], [9.304, 9.105, 8.188], [6.905, 5.936, 6.182], [1.547, 9.244, 6.021], [5.449, 5.414, 8.433], [9.769, 4.477, 8.65], [0.288, 3.91, 7.549], [2.596, 6.413, 6.144], [6.341, 0.679, 12.626], [10.462, 9.365, 5.742], [7.791, 9.448, 10.252], [6.982, 0.121, 7.156], [4.532, 4.759, 13.696], [5.023, 4.665, 11.0], [2.14, 1.703, 6.032], [9.041, 4.518, 11.831], [6.319, 7.692, 14.277], [4.805, 9.402, 8.957], [7.857, 9.764, 6.088], [9.12, 3.249, 9.467], [6.87, 8.473, 15.633], [8.753, 5.523, 7.959], [1.642, 5.239, 5.546], [1.96, 2.431, 11.501], [5.622, 3.816, 6.281], [9.032, 7.354, 6.125], [8.516, 5.862, 6.395], [7.482, 1.812, 12.616], [4.952, 2.414, 6.63], [10.148, 0.383, 11.834], [9.152, 8.893, 6.553], [4.192, 6.049, 6.124], [2.104, 0.169, 5.48], [2.278, 7.878, 5.439], [9.487, 4.816, 5.534], [2.685, 1.904, 10.158], [2.126, 8.14, 12.702], [5.515, 5.344, 6.797], [2.284, 7.912, 8.521], [5.247, 9.573, 10.638], [2.138, 6.531, 7.699], [2.01, 1.713, 7.668], [8.762, 10.231, 9.25], [1.987, 7.073, 11.533], [0.058, 4.982, 11.292], [8.108, 3.724, 10.628], [3.814, 0.082, 8.548], [1.738, 9.137, 7.624], [10.492, 5.414, 9.751], [8.98, 1.192, 12.65], [6.068, 7.15, 10.358], [6.089, 8.634, 12.965], [5.354, 9.958, 12.305], [0.465, 4.179, 5.959], [3.65, 2.209, 5.682], [4.968, 7.123, 15.007], [7.314, 10.107, 21.517], [2.066, 3.096, 21.534], [2.374, 5.161, 17.533], [2.066, 10.1, 21.522], [4.509, 6.593, 21.583], [10.256, 6.438, 16.208], [5.938, 3.096, 20.043], [9.753, 3.1, 21.58], [7.313, 3.103, 21.51], [0.693, 10.101, 20.05], [9.755, 6.603, 21.574], [0.531, 6.36, 12.008], [10.051, 3.48, 14.076], [9.183, 1.604, 16.55], [9.693, 6.334, 14.195], [2.903, 0.002, 14.694], [7.288, 5.178, 17.424], [2.066, 6.603, 21.533], [4.509, 3.091, 21.578], [0.695, 3.102, 20.059], [10.448, 3.123, 15.919], [6.383, 3.086, 17.845], [10.078, 4.85, 19.765], [5.168, 8.21, 16.974], [2.102, 8.348, 19.57], [1.067, 10.394, 17.794], [6.034, 4.708, 15.838], [6.399, 1.393, 15.84], [7.35, 8.35, 19.565], [10.312, 10.357, 16.294], [10.076, 8.352, 19.759], [9.672, 8.471, 15.592], [2.105, 4.853, 19.577], [8.608, 8.351, 21.147], [3.358, 1.343, 21.156], [7.394, 0.896, 17.427], [1.238, 1.54, 15.752], [7.352, 4.858, 19.561], [2.316, 1.657, 17.507], [4.509, 10.093, 21.581], [3.438, 6.813, 17.114], [9.755, 10.101, 21.573], [8.605, 1.351, 21.144], [7.349, 1.351, 19.559], [0.775, 6.397, 17.959], [5.962, 6.6, 17.908], [10.077, 1.354, 19.76], [4.822, 1.344, 19.759], [6.963, 6.243, 13.893], [3.172, 3.137, 12.327], [4.827, 4.847, 19.768], [3.358, 8.343, 21.156], [3.733, 1.33, 15.963], [5.204, 2.881, 16.185], [8.605, 4.85, 21.148], [0.344, 8.074, 13.715], [5.939, 10.097, 20.048], [8.553, 9.774, 17.273], [10.107, 9.382, 12.399], [3.561, 3.42, 17.372], [2.102, 1.356, 19.571], [4.825, 8.344, 19.765], [8.857, 4.551, 16.146], [7.315, 6.602, 21.526], [8.445, 6.849, 17.115], [0.696, 6.601, 20.056], [5.944, 6.597, 20.053], [3.361, 4.844, 21.161], [8.488, 4.675, 13.997], [3.499, 9.079, 15.956], [5.86, 9.968, 17.854], [0.956, 3.079, 17.922], [1.147, 4.785, 15.991], [7.307, 3.046, 13.642], [2.715, 7.685, 16.03], [5.442, 5.578, 14.604], [6.701, 8.479, 10.517], [1.439, 7.329, 15.342], [8.299, 8.378, 16.499], [1.033, 9.861, 14.638]]}, "structure_after_r2SCAN": {"cell_angstrom": [10.5, 10.5, 27.0], "elements": "Si O O Si O O O O O O O O O O Si O O O O Si O Si O Si O O O Si O O Si O Si Si O O O O O Si O O Si Si Si Si Si O O O O O O Si Si O O O Si Si Si Si O O O O O O Si Si O O O O Hf O O Hf Hf O O Hf O O O O O Hf Hf O O Hf Hf O O Hf O O O O O Hf O O O Hf Hf Hf O O Hf O O O Hf O O O O O O O O Hf O Hf Hf Hf Hf O O O O O O O O Hf Hf Hf Hf O O O O O Be Be Be O Be O", "tags": "10011111001101001000000010101101100110010001010000011001001111001111100122122122222111111222112121112121222112121222112211221121211122121222111111111111", "positions_angstrom": [[5.867, 5.617, 9.979], [6.033, 1.217, 6.454], [3.886, 8.082, 8.77], [3.975, 4.539, 12.244], [1.08, 1.184, 12.09], [3.043, 5.813, 11.807], [9.88, 0.478, 10.163], [7.316, 4.949, 10.05], [4.447, 2.524, 8.18], [1.002, 2.716, 5.417], [3.924, 10.357, 12.842], [7.308, 2.459, 11.072], [8.086, 0.843, 8.14], [1.78, 7.648, 10.043], [3.244, 1.565, 8.71], [6.092, 9.52, 7.986], [0.946, 3.667, 11.29], [9.304, 9.105, 8.188], [6.905, 5.936, 6.182], [1.547, 9.244, 6.021], [5.449, 5.414, 8.433], [9.769, 4.477, 8.65], [0.288, 3.91, 7.549], [2.596, 6.413, 6.144], [6.303, 0.728, 12.567], [10.462, 9.365, 5.742], [7.801, 9.446, 10.259], [6.982, 0.121, 7.156], [4.632, 4.576, 13.729], [5.026, 4.643, 11.004], [2.14, 1.703, 6.032], [9.03, 4.529, 11.792], [6.365, 7.707, 14.064], [4.805, 9.402, 8.957], [7.857, 9.764, 6.088], [9.122, 3.245, 9.446], [6.946, 8.452, 15.422], [8.753, 5.523, 7.959], [1.642, 5.239, 5.546], [1.946, 2.429, 11.483], [5.622, 3.816, 6.281], [9.032, 7.354, 6.125], [8.516, 5.862, 6.395], [7.476, 1.816, 12.558], [4.952, 2.414, 6.63], [10.129, 0.394, 11.782], [9.152, 8.893, 6.553], [4.192, 6.049, 6.124], [2.104, 0.169, 5.48], [2.278, 7.878, 5.439], [9.487, 4.816, 5.534], [2.695, 1.908, 10.159], [2.155, 8.183, 12.624], [5.515, 5.344, 6.797], [2.284, 7.912, 8.521], [5.26, 9.603, 10.572], [2.138, 6.531, 7.699], [2.01, 1.713, 7.668], [8.753, 10.234, 9.239], [2.046, 7.045, 11.53], [0.05, 4.98, 11.285], [8.113, 3.729, 10.602], [3.814, 0.082, 8.548], [1.738, 9.137, 7.624], [10.488, 5.418, 9.746], [8.957, 1.165, 12.627], [6.058, 7.148, 10.36], [6.098, 8.693, 12.802], [5.339, 10.017, 12.195], [0.465, 4.179, 5.959], [3.65, 2.209, 5.682], [5.037, 7.091, 14.795], [7.444, 10.132, 21.267], [2.196, 3.121, 21.284], [2.496, 5.152, 17.271], [2.197, 10.125, 21.272], [4.64, 6.618, 21.333], [10.344, 6.448, 16.052], [6.069, 3.121, 19.792], [9.884, 3.125, 21.33], [7.444, 3.128, 21.26], [0.824, 10.126, 19.8], [9.886, 6.628, 21.324], [0.587, 6.337, 11.996], [10.008, 3.497, 13.919], [9.286, 1.65, 16.356], [9.65, 6.339, 14.076], [2.896, 0.036, 14.507], [7.425, 5.211, 17.239], [2.196, 6.628, 21.282], [4.64, 3.116, 21.328], [0.826, 3.127, 19.809], [10.582, 3.137, 15.701], [6.467, 3.114, 17.536], [10.209, 4.876, 19.515], [5.226, 8.228, 16.767], [2.233, 8.373, 19.32], [1.19, 10.436, 17.564], [6.425, 4.762, 15.504], [6.487, 1.403, 15.555], [7.481, 8.375, 19.315], [10.38, 10.383, 16.121], [10.207, 8.377, 19.509], [9.742, 8.477, 15.44], [2.236, 4.878, 19.327], [8.739, 8.376, 20.897], [3.488, 1.368, 20.905], [7.457, 0.962, 17.168], [1.382, 1.554, 15.52], [7.482, 4.883, 19.311], [2.493, 1.698, 17.258], [4.639, 10.118, 21.331], [3.521, 6.829, 16.879], [9.886, 10.126, 21.323], [8.736, 1.376, 20.894], [7.479, 1.376, 19.309], [0.909, 6.404, 17.739], [6.043, 6.603, 17.657], [10.208, 1.379, 19.51], [4.953, 1.369, 19.509], [6.962, 6.284, 13.547], [3.154, 3.107, 12.344], [4.958, 4.872, 19.518], [3.488, 8.368, 20.906], [3.864, 1.355, 15.692], [5.348, 2.95, 15.761], [8.736, 4.876, 20.897], [0.337, 8.076, 13.582], [6.07, 10.122, 19.798], [8.604, 9.824, 17.047], [10.086, 9.374, 12.277], [3.724, 3.477, 17.016], [2.232, 1.381, 19.321], [4.956, 8.37, 19.515], [9.052, 4.566, 16.089], [7.446, 6.627, 21.276], [8.532, 6.889, 16.947], [0.827, 6.626, 19.806], [6.075, 6.622, 19.803], [3.491, 4.869, 20.911], [8.432, 4.699, 13.992], [3.566, 9.094, 15.714], [5.94, 9.997, 17.61], [1.14, 3.12, 17.677], [1.266, 4.812, 15.732], [7.26, 3.053, 13.568], [2.792, 7.703, 15.802], [5.592, 5.596, 14.394], [6.716, 8.469, 10.55], [1.495, 7.354, 15.158], [8.372, 8.402, 16.314], [1.027, 9.888, 14.46]]}, "run_times": ["melt and quench of 2 cells with the learned potential PET-MAD, 64 runs (152 atoms): 2,042 to 4,110 s each on 4 vCPUs (AMD EPYC, Intel Xeon).", "r²SCAN relaxation, 128 runs (152 atoms): 95 to 919 s each on 16 vCPUs (AMD EPYC, Intel Xeon).", "HSE06 single point, 4 runs (152 atoms): 384 to 696 s each on 16 vCPUs (AMD EPYC, Intel Xeon)."]}